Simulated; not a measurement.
{"formula": "EuPd2Si2", "space_group": "I4/mmm", "property": "the optical frequencies, with the atoms that move in each", "method": {"name": "lattice dynamics at Γ, starting from the crystal as relaxed in r²SCAN+rVV10", "program": "our DFT code", "run_in": "r²SCAN+rVV10", "as_run": ["Our DFT code calculated the vibrations at Γ from displacements in r²SCAN+rVV10, for the relaxed crystal, in its magnetic order."], "in_general": "The harmonic frequencies at the zone centre of the primitive cell are calculated in the ground state's own method and magnetic order, for a metal or an insulator. They leave out the longitudinal shift, anharmonicity and the rest of the zone, so they can't show that a crystal is stable. Against 15 or more crystals' measurements, r²SCAN's and HSE06's highest frequency was typically 2 or 3% off, more if soft. Our DFT code gives the force constants, or VASP the forces on displaced atoms, from which our own scripts take them. The scripts impose the crystal's symmetry and the acoustic sum rule, and find the modes."}, "notes": ["Our DFT code calculated the vibrations at Γ from displacements in r²SCAN+rVV10, for the relaxed crystal, in its magnetic order."], "structure": {"cell": {"a": 4.206, "c": 9.931}, "sites": [["Eu", "2a", 0, 0, 0], ["Pd", "4d", 0, 0.5, 0.25], ["Si", "4e", 0, 0, 0.3791]], "relaxed_in": "r²SCAN+rVV10", "starting_structure": "a calculated one from the Materials Project"}, "values": {"lowest_optical_vibration_at_Γ_in_cm⁻¹": 114, "highest_vibration_at_Γ_without_the_longitudinal_shift_in_cm⁻¹": 367}, "notes_on_the_results": {"notes": ["Optical vibrations at Γ in cm⁻¹, each with the element that has the largest share of its kinetic energy: 114 (×2, 62% Eu), 117 (100% Pd), 119 (×2, 91% Pd), 137 (64% Eu), 268 (82% Si), 283 (×2, 86% Si), 297 (×2, 91% Si), 367 (100% Si).", "Each element's frequency in cm⁻¹, if one of its atoms moved in every primitive cell, all in step, with the other atoms held, as a root mean square over sites and directions: Eu 102, Pd 131 and Si 287. The root mean square of all the frequencies at Γ, with the three acoustic ones as zero, is 205 cm⁻¹."]}, "run_times": {"this_calculation": ["Our DFT code, r²SCAN+rVV10 finite-difference Γ-point phonons with their ground state (10 atoms, 486 k-points, spin-polarised): 4.7 min on 16 vCPUs (AMD EPYC)."]}}